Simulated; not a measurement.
{"defect": "a dangling bond on Ge, backed by two Ge and one O", "passivant": "H", "place": "0.8 Å into the Ge from interface 1, Ge(001) under GeO₂", "stack": "GeO₂ on Ge(001)", "series": ["one dangling bond's passivants (at H99, a dangling bond on Ge, backed by two Ge and one O) in a stack of GeO₂ on Ge(001), by the passivant", "H on the dangling bonds in a stack of GeO₂ on Ge(001)"], "model": "The clean cell has 193 atoms and is 11.4 × 11.4 Å in the plane. It repeats 18 Å of Ge and 11 Å of amorphous GeO₂, with no vacuum. In the plane the Ge has r²SCAN's lattice constant (a = 5.677 Å). The film is one small, fully bonded network of about 3.6 g/cm³, which stands in for the glass. The channel's atoms with one, two and three bonds to O number 4, 4 and 0 at interface 1, and 1, 4 and 3 at interface 2. The cell is one of 48 networks that were annealed by switching bonds under a model of springs, with six H atoms on chosen sorts of site. The learned potential PET-MAD relaxed the lowest, and r²SCAN chose among eight for a low energy, a clean gap, a small field in the channel and a usual density. The cell was aged until 47 anneals and pushes with PET-MAD proposed nothing that r²SCAN put 0.01 eV lower. r²SCAN then relaxed its atoms and its period. A real interface has many local structures, and this is only one.", "method": "Plane-wave PAW DFT in our DFT code, with waves that fade out about a cutoff of 510 eV and end at 561, the one k-point (¼, ¼, ¼) and 0.01 eV of Gaussian smearing. The meta-GGA r²SCAN and the screened hybrid HSE06 each relaxed all the atoms, at a fixed lattice. The learned potential PET-MAD, which knows no charge, relaxed 11 starts of the bare defect and 13 with the passivant, and proposed their forms. Rough neutral single points, and then the relaxed states' orbitals, suggested which charges could be stable with the Fermi level between about -1.6 and 1.6 eV on HSE06's scale below. No charge past ±4 was tried, nor past ±2 in a cell that differs from the clean one only by an O atom or an added H. r²SCAN relaxed the likeliest forms, and any that were built by rule, with the charge +1, 0 or −1 when bare and 0 with the passivant. In each charge that the passivated one held, it also relaxed any new form among the lowest two that another learned potential found from those forms and 32 or more distortions. HSE06 relaxed the lowest of them, and further starts. Each charge's lowest state was then solved again with a free spin and a search for lower electronic states. A charge counts only if it stays at the defect, and its periodic images are removed by this study's own solution of Komsa and Pasquarello's model for layered dielectrics. The single points are only of the charges that HSE06 holds. So small a cell can't show a shallow level. A layer's band edges are calculated apart, in the same functional on a k-mesh, and lined up by the potential at its inner atoms. They are the bulk material's, and lack a thin layer's confinement, though a monolayer's are those of the lone sheet. A crystal's have r²SCAN's shift from spin–orbit coupling, which nothing else has, and a glass's lie in the tails of its bands. No energy has vibrations or temperature.", "known_errors": "Against 10 measured activation energies of H₂'s reaction with dangling bonds and of the H's loss, with zero-point terms, HSE06 was 0.35 eV off on average (16% of their size). That missed our marks, but beat predicting no change between like cases. The others' mean misses were: HISS 0.36 eV (17%), r²SCAN 0.39 eV (18%). At the Si and Ge of a channel, its barriers counted from H₂ in the gas were on average 0.33 eV too low (21%), and its energies to free an H atom 0.48 eV too high (18%). Some of the measured barriers count from H₂ dissolved in the oxide, which could move that first error by 0.1 eV (6%) either way. Those are all in Si, SiGe, SiC or SiO₂, and no other material's, passivant's or step's energy was checked. r²SCAN's anharmonic X–H stretches were on average 2.6% from 12 measured ones, some of them on free surfaces. That failed our check, as it did no better between like cases than predicting no change. Against 10 measured levels of dangling bonds at Si and SiC under SiO₂, HSE06 was 0.58 eV off on average (28% of the gap). That failed our check, as it did no better between like cases than predicting no change. On Si its +1/0 levels were on average 0.31 eV too low (28%), and its 0/−1 levels 0.13 eV too high (12%). On SiC those of a C adatom over a second-layer C, which may not be the measured centre, were 2.01 eV too high (62%). Against 46 measured levels of main-group defects in bulk crystals, placed in the middle of such stacks' channels, HSE06 gave a value for 43, and was 0.13 eV off on average (7% of the gap). That missed our marks, but beat predicting no change between like cases. Against 24 measured levels of transition metals placed likewise, HSE06 was 0.18 eV off on average (13% of the gap). That passed our check. Against 9 measured levels in insulators, which are less surely assigned, HSE06 gave a value for 7, and was 0.54 eV off on average (8% of the insulator's calculated gap), mostly too low. That missed our marks, but beat predicting no change between like cases. Against 36 measured valence offsets at insulators, HSE06 was 0.73 eV off on average (36% of their size), mostly too low. That missed our marks, but beat predicting no change between like cases. HSE06's isotropic hyperfine couplings were a median of 22% from 9 measured ones. That missed our marks, but beat predicting no change between like cases. This stack's HSE06 barrier for holes from Ge into amorphous GeO₂, as a mean over its interfaces, is 0.64 eV (16%) under the median of 3 laboratories' measurements, which span 0.9 eV. A 4×4 k-mesh moved r²SCAN's formation energies of seven defects by up to 0.03 eV (about 1%) in a stack on Si that is 12 Å wide, and a Si vacancy's by 0.18 eV (about 5%) in one of 11 Å. The search for forms had one round unless the method says two, and it can miss a lower one, above all in a glass. After one round, a harder search put some charge over 0.1 eV lower in r²SCAN in 18 of 70 random defects, by 0.55 eV on average (19% of those formation energies) and up to 1.3. After two, a third round did so in 8 of 50 others, by 0.47 eV on average (23% of those formation energies) and up to 1.0. A state with fewer than two unpaired electrons had our DFT code's light search for lower electronic states, and its standard one lowered none of 180 such states. In 139 defects, VASP's r²SCAN levels on the same structures differed by 0.02 eV on average (0.8% of the first layer's HSE06 gap). In 73 cases drawn at random, a wider search from another seed found a passivated form over 0.1 eV lower in r²SCAN for 21, by up to 3.44 eV (74% of its binding energy). In 69 cases, VASP's r²SCAN binding energy on the same structures differed by 0.03 eV on average (0.5%).", "notes": ["The passivated site is the clean stack's own, which was built round this H.", "In each charge the search preferred forms in which the passivant stays as a cap on that atom. One with other bonds can be lower.", "The lone interstitial: In HSE06's charge +1 it brings the new bonds Ge50–H194 and Ge58–H194. In HSE06's charge −1 it brings the new bond Ge58–H194.", "Bare: At a level outside the gap of Ge, one of the two charges would in time give its carrier to those bands. It stays at the defect here, since this thin cell's gap is wider or its own atoms hold it.", "With the passivant: No other charge was run, as no form had an orbital at the defect that could take one in that range. This cell can't show a shallow level."], "conventions": "Edges, levels and orbitals count from each functional's own valence edge of Ge, where that layer comes nearest to the bare defect, though a lone interstitial inside that layer counts from the edge at its own place. A built-in field makes that edge vary with depth, which moves any energy that changes the charge. A binding energy is what it takes to remove the passivant, and a reaction energy is negative where passivation gives energy off. An energy at an edge or at mid-gap has the Fermi level there in Ge, and each defect in its lowest held charge. Atoms keep their numbers in the clean stack, added ones follow those, and z runs across the layers. Each near atom is at its periodic image nearest the defect, so a bond may cross the cell's edge. An IAO charge is an atom's charge in our DFT code's intrinsic atomic orbitals.", "band_edges_eV": {"HSE06": {"Ge": {"valence": 0.0, "conduction": 0.67}, "amorphous GeO₂": {"valence": -3.55, "conduction": 1.64}}, "HISS": {"Ge": {"valence": 0.0, "conduction": 0.93}, "amorphous GeO₂": {"valence": -4.05, "conduction": 2.23}}, "TASK": {"Ge": {"valence": 0.0, "conduction": 0.73}, "amorphous GeO₂": {"valence": -3.13, "conduction": 2.1}}, "r²SCAN": {"Ge": {"valence": 0.0, "conduction": 0.26}, "amorphous GeO₂": {"valence": -2.88, "conduction": 1.06}}, "G₀W₀ from HSE06, in the bulk crystal, on HSE06's scale, with no like correction to the defect's levels": {"known_error": "G₀W₀'s edges aren't shown to be better than the hybrids'.", "Ge": {"valence": -0.51, "conduction": 0.27}}}, "binding_energy_eV": {"against a free H atom": {"with both in charge 0": {"HSE06": 2.95, "HISS": 3.07, "r²SCAN": 2.97}, "at the valence edge": {"HSE06": 2.95, "HISS": 3.0, "r²SCAN": 2.97}, "at mid-gap": {"HSE06": 2.87, "HISS": 3.07, "r²SCAN": 2.89}, "at the conduction edge": {"HSE06": 2.53, "HISS": 2.66, "r²SCAN": 2.76}}, "against interstitial H, as found at one place 6.3 Å into the Ge": {"at the valence edge, where HSE06 gives that the charge +1": {"HSE06": 1.95, "r²SCAN": 2.02}, "at mid-gap, where HSE06 gives that the charge −1": {"HSE06": 2.2, "r²SCAN": 2.07}, "at the conduction edge, where HSE06 gives that the charge −1": {"HSE06": 1.53, "r²SCAN": 1.87}}}, "reaction_energy_at_mid-gap_eV": {"exchanging atoms with H₂ molecules": {"HSE06": -0.6, "HISS": -0.8, "r²SCAN": -0.56}}, "effect on the gap of Ge": {"bare, it has a deep level in the gap; with the passivant, it is neutral across the gap": ["HSE06", "HISS", "r²SCAN"]}, "lowest_held_charges_as_the_Fermi_level_rises_through_that_gap": {"bare": {"HSE06": ["0", "−1"], "HISS": ["+1", "0", "−1"], "TASK": ["0", "−1"], "r²SCAN": ["0", "−1"]}, "passivated": {"HSE06": ["0"], "HISS": ["0"], "r²SCAN": ["0"]}}, "charge_transition_levels_eV": {"bare": {"+1/0": {"HSE06": -0.04, "HISS": 0.07, "TASK": -0.28, "r²SCAN": -0.25}, "0/−1": {"HSE06": 0.25, "HISS": 0.52, "TASK": 0.22, "r²SCAN": 0.05}}, "passivated": "No deep level was found."}, "agreement_of_the_functionals": {"spread_of_the_binding_energy_at_mid-gap": "0.20 eV, or 7% of HSE06's binding energy", "all_give_the_reaction_with_the_elements_one_sign": true, "all_give_one_effect_on_the_gap": true}, "bare_at_mid-gap_in_HSE06": [{"charge": "−1", "net_spin_moment_mu_B": 0, "atoms": [{"atom": "Ge91", "bonds_angstrom": {"O165": 1.805, "Ge81": 2.592, "Ge88": 2.62}, "bond_angles_degrees": [89.6, 89.9, 95.8], "iao_charge": 0.42, "iao_charge_in_the_clean_stack": 0.62}], "largest_move_of_a_host_atom_angstrom": {"within 5 Å": 0.58, "beyond": 0.07}, "localised_orbitals": [{"eV": -0.16, "spin": "both", "filling": 1.0, "share_on_the_near_atoms": 0.59, "largest_shares": {"Ge91": 0.23, "Ge88": 0.09, "Ge81": 0.09, "O165": 0.05}}], "included_correction_for_periodic_images_eV": 0.02}], "passivated_in_HSE06": [{"charge": "0", "net_spin_moment_mu_B": 0, "atoms": [{"atom": "Ge91", "bonds_angstrom": {"H99": 1.51, "O165": 1.763, "Ge81": 2.432, "Ge88": 2.454}, "bond_angles_degrees": [103.6, 104.3, 107.5, 109.6, 111.1, 119.6], "iao_charge": 0.62, "iao_charge_in_the_clean_stack": 0.62}, {"atom": "H99", "bonds_angstrom": {"Ge91": 1.51}, "iao_charge": -0.04, "iao_charge_in_the_clean_stack": -0.04}], "distances_across_the_defect_angstrom": {"Ge91–H99": 1.51}, "largest_move_of_a_host_atom_angstrom": {"within 5 Å": 0.01, "beyond": 0.0}, "included_correction_for_periodic_images_eV": 0.0, "near_atoms_angstrom": {"Ge91": [-0.3, -0.19, -0.67], "H99": [0.3, 0.19, 0.67], "O165": [-1.55, -1.35, -0.25], "Ge81": [1.33, -1.34, -2.06], "O145": [1.81, 1.97, 1.02], "O156": [-0.96, 2.03, 1.79], "Ge88": [-1.47, 1.51, -2.0], "Ge126": [0.67, 2.53, 2.25], "O148": [0.84, -1.72, 2.9], "O187": [-2.0, -1.47, 2.64], "Ge94": [-2.7, -2.57, -0.77], "O158": [2.25, -2.99, 0.83], "Ge90": [3.04, -2.42, -0.64], "Ge92": [2.66, 2.94, -0.27], "Ge117": [-0.67, -1.58, 3.75], "Ge115": [2.33, -2.5, 2.5], "Ge73": [-0.08, -2.77, -3.47], "Ge80": [-2.97, 0.15, -3.39], "O147": [0.95, 2.11, 3.92]}}], "hydrogen's_vibrations_in_r²SCAN": {"charge": "0", "stretches_with_only_that_bond's_atoms_moving_per_cm": [{"bond": "Ge91–H99", "length_angstrom": 1.511, "with_H": {"harmonic": 2215, "anharmonic_fundamental": 2149}, "with_D": {"harmonic": 1578, "anharmonic_fundamental": 1544}}], "harmonic_modes_of_its_H_with_all_other_atoms_held_per_cm": [589, 668, 2203], "their_zero_point_energy_eV": {"H": 0.215, "D": 0.152}}, "run_times": ["r²SCAN relaxation in our DFT code, 40 runs (192 to 194 atoms): 101 to 2,552 s each on 16 vCPUs (AMD EPYC, AMD EPYC 9755, Intel Xeon).", "search of the defect's forms with the learned potential PET-MAD, 4 runs (192 to 194 atoms): 136 to 221 s each on 16 vCPUs (AMD EPYC, Intel Xeon).", "r²SCAN single point with a search for lower states in our DFT code, 9 runs (192 to 194 atoms): 159 to 633 s each on 16 vCPUs (AMD EPYC, Intel Xeon, Intel Xeon Platinum 8488C).", "r²SCAN rough single points on the proposed forms in our DFT code, 7 runs (192 to 194 atoms): 73 to 159 s each on 16 vCPUs (AMD EPYC, Intel Xeon).", "HSE06 relaxation in our DFT code, 5 runs (193 to 194 atoms): 317 to 1,253 s each on 32 vCPUs (AMD EPYC, AMD EPYC 9755, Intel Xeon).", "HSE06 single point with a search for lower states in our DFT code, 4 runs (192 to 193 atoms): 43 to 56 s each on one H200.", "HSE06 relaxation in our DFT code, 3 runs (192 atoms): 20 to 33 s each on one H200.", "HISS single point with a search for lower states in our DFT code, 4 runs (192 to 193 atoms): 60 to 87 s each on one H200.", "TASK single point with a search for lower states in our DFT code, 4 runs (192 to 193 atoms): 150 to 266 s each on 16 vCPUs (AMD EPYC).", "relaxations with a learned potential, and not DFT, 7 runs (193 to 194 atoms): 2 to 12 s each on one shared H100.", "r²SCAN single point with a search for lower states in our DFT code (193 atoms): 12 s on one H100.", "HSE06 relaxation in our DFT code, 3 runs (193 to 194 atoms): 17 to 55 s each on one H100.", "HSE06 single point with a search for lower states in our DFT code, 4 runs (193 to 194 atoms): 42 to 47 s each on one H100.", "HISS single point with a search for lower states in our DFT code (193 atoms): 57 s on one H100.", "r²SCAN displacements of hydrogen in our DFT code (193 atoms): 917 s on 16 vCPUs (Intel Xeon)."]}